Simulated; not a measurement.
{"title": "Diffusion of In through TiSi₂, by Si vacancies", "series": ["Guests in TiSi₂, on the Si site", "In in silicides, on a non-metal's site"], "method": "Plane-wave PAW DFT in our DFT code, in a neutral periodic cell of the ideal crystal, of fixed size, at 0 K, with no zero-point energy or spin–orbit coupling. The learned potential PET-OMat-S 1.0 proposed starting structures, and gives none of the values. r²SCAN relaxed them with quicker settings: a 2×2×2 k-mesh, a smearing of 0.2 eV, coarser grids, larger cores for a host's late metals, and plane waves that fade out around 390 eV. r²SCAN's energies are single points at those structures, on a 6×6×5 mesh (interpolated from a coarser one) with that cutoff at 390 eV and a search for lower electronic and magnetic states, and are extrapolated from a smearing of 0.1 eV to none. PBEsol, RPBE and optB86b-vdW gave single points on the coarse mesh, with spin only where r²SCAN has moments and with those structures stretched to each one's own lattice, and take r²SCAN's correction for the mesh.", "search": "The potential found 27 forms and tried 77 paths between them. r²SCAN then made 20 relaxations, screened the saddles that could matter by single points, and made 19 climbing-image elastic bands, from bent starts. No saddle's vibrations were calculated. The search allows one vacancy, within 5.5 Å of the guest, and at most one host atom on a wrong site, so it leaves out clusters of vacancies. This is diffusion through the perfect lattice, while in a real film grain boundaries are often much faster.", "definitions": "The migration barrier is the highest saddle of the lowest path found on which the guest can travel without end, over the defect's lowest form. The pair has to travel as a whole, so the vacancy must also get round the guest, or leave it and come back. A binding energy is positive where the two attract. The activation energies are the highest saddle over the lone guest on its site, with and without the cost of making the vacancy, and hold at low temperature while few guests are paired. But where a vacancy costs less than the binding energy, most guests on these sites are paired in equilibrium, so the one with equilibrium vacancies counts from the pair, and equals the migration barrier. Clusters aren't allowed for. A guest that prefers another sort of site has to pay that difference too. A removed host atom goes to a reservoir at either of two limits. Each is where the host meets that pure element (hexagonal close-packed Ti; diamond-cubic Si) or, if that comes first, where the other element's vacancies cost nothing. Each method has its own limits, which are named as in r²SCAN. These are outer bounds, which ignore antisites, the host's other compounds and any that the guest would form. A relaxation volume is by how much the defect would swell the crystal at a fixed shape (which the bulk modulus also assumes), and directions are on the conventional cell's three axes.", "known_errors": "Against measurements, the main method's activation energies with equilibrium vacancies, taken at a pure element's chemical potential or midway between the two and not at these records' narrower limits, were 51% off on average (2.25 eV, and at worst 101% too high, for Mo in MoSi₂) for 10 cases in TiC, ZrC, NbC, NiAl, MoSi₂, TiSi₂, CoSi₂ and TiN, and 9 were too high. That misses our mark for the values. The other functionals erred alike. The cell's size and the search's limits explain a part. The rest, which wasn't tested, is probably that real samples are off stoichiometry, and diffuse by clusters of defects or along boundaries. So diffusion in a real film may be many decades faster. The barrier wasn't checked apart from the other terms. In tests, a final mesh 1.6 times as dense moved 9 barriers by 0.01 eV on average (0.4% of their size, and 0.03 eV at most), and 21 vacancies' formation energies by 0.03 eV on average (1.4% of their size, and 0.13 eV at most). Cells of twice the size moved 14 barriers by 0.09 eV on average (3.0% of their size, and 0.39 eV at most), and 12 vacancies' formation energies by 0.07 eV on average (2.3% of their size, and 0.29 eV at most). VASP in our DFT code's place moved 7 barriers by 0.01 eV on average (0.3% of their size, and 0.02 eV at most), and 4 vacancies' formation energies by 0.01 eV on average (0.3% of their size, and 0.02 eV at most). The search can miss a lower path or form. Of 53 routes that a test searched again, twice as hard and with other potentials, 4 ended with a saddle or a resting form over 0.1 eV lower, and 2 with one that much higher, by up to 23% of the barrier. Binding energies are less sure in proportion. The denser mesh moved 7 of them by 0.03 eV on average (9% of their size, and 0.06 eV at most), and the larger cells moved 10 by 0.04 eV (10%, and 0.14 eV at most).", "host": {"name": "TiSi₂", "structure": "the C54 phase", "space_group": "Fddd (70)", "r²SCAN lattice constants, Å": [4.779, 8.227, 8.523], "r²SCAN bulk modulus, GPa": 151, "supercell": "96 sites, at least 11.85 Å from their images", "formation energy, eV per atom": {"r²SCAN": -0.53, "PBEsol": -0.67, "RPBE": -0.52, "optB86b-vdW": -0.55}, "r²SCAN mean Bader charges, e": {"Ti": 1.25, "Si": -0.62}, "r²SCAN chemical potentials, in eV from the pure elements'": {"Ti-rich": {"Ti": 0.0, "Si": -0.79}, "Si-rich": {"Ti": -1.59, "Si": 0.0}}}, "values": {"migration barrier, eV": {"r²SCAN": 0.89, "PBEsol": 1.01, "RPBE": 0.91, "optB86b-vdW": 0.85}, "vacancy's formation energy, eV": {"against pure Si": {"r²SCAN": 2.46, "PBEsol": 2.91, "RPBE": 2.34, "optB86b-vdW": 2.54}, "Ti-rich": {"r²SCAN": 1.67, "PBEsol": 1.91, "RPBE": 1.56, "optB86b-vdW": 1.72}, "Si-rich": {"r²SCAN": 2.46, "PBEsol": 2.91, "RPBE": 2.34, "optB86b-vdW": 2.54}}, "activation energy with equilibrium vacancies, eV": {"Ti-rich": {"r²SCAN": 2.11, "PBEsol": 2.47, "RPBE": 2.03, "optB86b-vdW": 2.13}, "Si-rich": {"r²SCAN": 2.91, "PBEsol": 3.47, "RPBE": 2.81, "optB86b-vdW": 2.96}}, "binding energy of the lowest pair, eV": {"r²SCAN": 0.44, "PBEsol": 0.45, "RPBE": 0.44, "optB86b-vdW": 0.43}, "activation energy at a fixed concentration of vacancies, eV": {"r²SCAN": 0.44, "PBEsol": 0.56, "RPBE": 0.47, "optB86b-vdW": 0.42}, "r²SCAN binding energy of a pair 5.32 Å apart, partly with the quicker settings, eV": 0.0, "the path's highest hop that moves the guest": {"in which": "the guest moves 2.4 Å", "its top over the lowest pair, eV": {"r²SCAN": 0.89, "PBEsol": 0.88, "RPBE": 0.84, "optB86b-vdW": 0.79}}, "directions": "That barrier is for travel within the (0 0 1) plane or any equivalent. A vacancy that goes further than 5.5 Å from the guest wasn't tried, and might open more directions at that barrier.", "migration barrier in all three dimensions (an upper bound), eV": {"r²SCAN": 1.11, "PBEsol": 1.14, "RPBE": 1.05, "optB86b-vdW": 1.05}, "agreement": "r²SCAN, PBEsol, RPBE and optB86b-vdW put the migration barrier from 0.85 to 1.01 eV, a spread of 18% of r²SCAN's value."}, "rates": {"about": "Each is log₁₀ of a rate in s⁻¹, as ν exp(−E/kT) with that functional's energy. ν is 1.9 THz, the frequency in a sine-shaped well of the limiting hop's r²SCAN height, length and mass. That leaves out the entropy and the number of equivalent hops, which can add two or more decades, and an error of 0.1 eV is 0.75 decades at 400 °C.", "one pair's passages over the highest saddle": {"100 °C": {"r²SCAN": 0.3, "PBEsol": -1.4, "RPBE": -0.0, "optB86b-vdW": 0.8}, "400 °C": {"r²SCAN": 5.6, "PBEsol": 4.7, "RPBE": 5.5, "optB86b-vdW": 5.9}, "800 °C": {"r²SCAN": 8.1, "PBEsol": 7.5, "RPBE": 8.0, "optB86b-vdW": 8.3}}}, "the lowest form, in r²SCAN": {"form": "The guest is on a site of Si, 0.25 Å from its centre. Empty site: Si (2.3 Å from the guest).", "guest's nearest atoms' distances, Å": {"Ti": [2.64, 2.76, 2.77, 2.88, 2.9], "Si": [2.73, 2.74, 2.8, 2.93, 2.97, 3.01, 3.27, 3.37]}, "guest's Bader charge, e": -0.07, "guest's Bader volume, Å³": 19.0, "guest's moment, μB": 0.0, "relaxation volume, Å³": 9.5, "atoms around the guest (x y z from it, Å)": "Ti -1.43 -0.87 -2.05; Si -0.08 2.72 0.23; Si 2.30 -1.48 0.21; Ti 1.12 -0.78 2.40; Ti 2.39 1.36 0.28; Si -1.33 0.58 2.39; Ti -2.55 1.32 0.23; Ti -0.11 -2.89 0.20; Si -2.51 -1.51 0.19; Si -1.24 1.92 -1.89; Si 1.06 -2.06 -1.93; Si 1.08 1.98 2.36; Si -1.28 -2.08 2.32"}, "the highest saddle, in r²SCAN": {"on a hop in which": "the guest moves 2.4 Å", "guest's nearest atoms' distances, Å": {"Si": [2.55, 2.55], "Ti": [2.57, 2.62, 2.62, 3.05, 3.05]}, "guest's Bader charge, e": -0.38, "guest's Bader volume, Å³": 21.6, "guest's moment, μB": 0.0, "relaxation volume, Å³": 13.2, "atoms around the guest (x y z from it, Å)": "Si -0.15 -1.58 -2.00; Si 0.15 1.58 -2.00; Ti 0.00 0.00 2.57; Ti -1.29 -2.27 0.27; Ti 1.29 2.27 0.27; Ti 2.39 0.01 -1.90; Ti -2.39 -0.01 -1.90; Si 3.50 0.69 0.27"}, "path": {"about": "Energies here are r²SCAN's with the quicker settings, over form A, which is the lowest with the final ones. These hops can be repeated without end, and each round advances the guest by 2.39 Å along [1 0 0] on average.", "forms": {"A": {"energy, eV": 0.0, "form": "The guest is on a site of Si, 0.25 Å from its centre. Empty site: Si (2.3 Å from the guest)."}, "B": {"energy, eV": 0.11, "form": "The guest is on a site of Si, 0.5 Å from its centre. Empty site: Si (2.2 Å from the guest)."}, "C": {"energy, eV": 0.12, "form": "The guest lies off the sites, 1.33 Å from the nearest. Empty sites: Si (1.3 Å from the guest), Si (1.3 Å from the guest)."}, "D": {"energy, eV": 0.46, "form": "The guest is on a site of Si, 0.01 Å from its centre. Empty site: Si (4.7 Å from the guest)."}, "E": {"energy, eV": 0.45, "form": "The guest is on a site of Si, 0.02 Å from its centre. Empty site: Si (5.5 Å from the guest)."}, "F": {"energy, eV": 0.48, "form": "The guest is on a site of Si, 0.02 Å from its centre. Empty site: Si (4.8 Å from the guest)."}, "G": {"energy, eV": 0.43, "form": "The guest is on a site of Si, 0.2 Å from its centre. Empty site: Si (2.6 Å from the guest)."}}, "hops": [{"from": "B", "to": "C", "in which": "the guest moves 0.85 Å", "top, eV": 0.13}, {"from": "C", "to": "D", "in which": "an atom of Si moves 2.59 Å and the guest moves 1.34 Å", "top, eV": 0.62}, {"from": "D", "to": "E", "in which": "an atom of Si moves 2.69 Å", "top, eV": 0.9}, {"from": "E", "to": "F", "in which": "an atom of Si moves 2.6 Å", "top, eV": 0.77}, {"from": "F", "to": "G", "in which": "an atom of Si moves 2.64 Å", "top, eV": 0.81}, {"from": "G", "to": "G", "in which": "the guest moves 2.4 Å", "top, eV": 0.9}, {"from": "G", "to": "F", "in which": "an atom of Si moves 2.64 Å", "top, eV": 0.81}, {"from": "F", "to": "E", "in which": "an atom of Si moves 2.6 Å", "top, eV": 0.77}, {"from": "E", "to": "D", "in which": "an atom of Si moves 2.69 Å", "top, eV": 0.9}, {"from": "D", "to": "C", "in which": "an atom of Si moves 2.59 Å and the guest moves 1.34 Å", "top, eV": 0.62}, {"from": "C", "to": "B", "in which": "the guest moves 0.85 Å", "top, eV": 0.13}]}, "run_times": ["r²SCAN relaxation of the perfect supercell, in our DFT code (96 atoms): 31 s on 16 vCPUs (AMD EPYC).", "r²SCAN single points at the full cutoff, on the fine mesh with a search for lower electronic states, and on the coarse mesh, in our DFT code, 10 runs (95 to 96 atoms): 338 to 1,063 s each on 16 vCPUs (AMD EPYC, Intel Xeon).", "single points in PBEsol, RPBE, optB86b-vdW, in our DFT code, 4 runs (95 to 96 atoms): 45 to 336 s each on 8 vCPUs (AMD EPYC, Intel Xeon).", "relaxations of a reference crystal or molecule in each functional, in our DFT code, 8 runs (2 to 8 atoms): 5 to 85 s each on 8 vCPUs (AMD EPYC).", "a search for forms and paths with the learned potential PET-OMat-S 1.0, which only proposes structures (95 atoms): 244 s on 8 vCPUs (Intel Xeon).", "a stretch of the search for the lowest path, which is many r²SCAN relaxations and elastic bands, in our DFT code, 2 runs (95 atoms): 476 to 2,782 s each on 16 vCPUs (AMD EPYC, Intel Xeon).", "a search for single sites' forms with the learned potential PET-OMat-S 1.0, which only proposes structures, 2 runs (95 to 96 atoms): 25 to 204 s each on 4 vCPUs (AMD EPYC).", "r²SCAN relaxations of one site, in our DFT code, 2 runs (95 to 96 atoms): 105 to 213 s each on 8 vCPUs (AMD EPYC, Intel Xeon)."]}